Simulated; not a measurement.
{"property": "how strain changes a hop's barrier", "host": "silicon", "formula": "Si", "defect": "an interstitial Co", "symbol": "Co_i", "method": "Plane-wave PAW DFT, in a supercell of 256 sites with one k-point away from Γ, Gaussian smearing of 0.01 eV and no symmetry, at 0 K and without vibrations, dispersion or spin–orbit coupling. The starts are the lowest form and the highest saddle of the lowest path for long-range travel that a search with elastic bands had found in r²SCAN, without strain and with an older build. r²SCAN relaxed the atoms to 0.005 eV/Å without strain, and to 0.01 at each strain of the series. The saddle, to twice those forces, came from a minimum-mode search that tested its curvature and order once but not its ends, and was mostly followed by relaxations across that mode and our own Newton steps along it. HSE06 and PBEsol each moved the atoms again, without strain. Each method has its own lattice and elastic constants, and its cutoff's middle is 570 eV in r²SCAN, 390 eV in HSE06 and 390 eV in PBEsol. Each relaxed cell was searched for lower electronic states, with an open shell's net spin held. A strained one starts from the unstrained structure and magnetic order, so another form may come lower under strain. Dipoles come from the stress less the perfect supercell's, averaged over the defect's own symmetry. Charged formation energies have Kumagai and Oba's correction, with r²SCAN's static permittivity and its slope in the strain. Their dipoles take the band edge's own slope, in place of the program's estimated offset. A barrier is a plain difference of energies.", "known_error": "This kind missed its check against measurements. The main methods missed five measured migration volumes, all small, by 93% of their mean size on average. Only one was in a host with a gap, germanium, where r²SCAN has the right sign but over twice the size. No saddle's anisotropy was checked. A migration volume can depend on the supercell's size, mostly in oxides and Ge. In r²SCAN a larger supercell changed 13 of 77 migration volumes by over 10% and 0.5 Å³, with a median of 19% among those. Ten of them were among the 32 in oxides, and two among the five in Ge.", "definitions": "Strain and stress are positive in tension. The conventional cell's a lies along x and its b in the plane of x and y, and tensors are listed as xx, yy, zz, yz, xz and xy. The elastic dipole is minus the formation energy's slope in the strain, with the atoms' chemical potentials fixed. The relaxation volume is that energy's slope in the pressure, where 1 Å³ is 6.24 meV/GPa. It's the crystal's change of volume at a fixed number of sites. An atom's listed neighbours are only its nearest, and may leave out bonds that are over about a tenth longer. A charged defect's values depend on where its electrons go, and have the Fermi level tied to the valence band's top unless they name the conduction band. Where a strain splits either edge, dipoles and slopes take its mean. The barrier is the saddle's energy over the lowest form's, which needn't lie beside it, and leaves out the defect's formation. The migration dipole is the saddle's less the mean over the lowest form's orientations, and a positive migration volume means that pressure raises the barrier. Under biaxial strain the crystal is a film on the named plane with a free face, and under uniaxial stress a bar along the named direction with free sides, both by linear elasticity. Planes or directions that are alike in r²SCAN are listed apart where another method tells them apart. They may be alike only by chance. Otherwise that method's state has less symmetry, or a slight distortion was averaged away in r²SCAN, and then which of them is singled out is arbitrary. Slopes are for the printed orientation under each equivalent plane or direction. The series takes at each sign the one that lowers the energy most, as if the defect could turn, and does so for the form and the saddle separately, so it gives the easiest copy of this hop, which needn't be enough for long-range travel. The barrier's slopes hold only while a strain splits the lowest form's orientations by less than kT.", "notes": ["This charge needn't be the stable one at a given Fermi level.", "In HSE06 the dipole of the saddle has other axes than in r²SCAN, so that state has turned or taken another distortion."], "host_crystal": {"space_group": "Fd-3m", "a_b_c_Å": {"r²SCAN": [5.444, 5.444, 5.444], "HSE06": [5.439, 5.439, 5.439], "PBEsol": [5.432, 5.432, 5.432]}, "volume_per_atom_Å3": {"r²SCAN": 20.17, "HSE06": 20.11, "PBEsol": 20.04}, "bulk_modulus_GPa": {"r²SCAN": 97, "HSE06": 98, "PBEsol": 94}, "elastic_constants_in_r²SCAN_GPa": {"C11": 168, "C12": 61, "C44": 81}, "band_gap_eV": {"r²SCAN": 0.77, "HSE06": 1.14, "PBEsol": 0.47}, "gap_under_pressure_meV_per_GPa": {"r²SCAN": -17.7, "HSE06": -17.8, "PBEsol": -18.8}}, "lowest_form": {"charge": 1, "net_spin_μB": 2, "structure_in_r²SCAN": {"point_group_within_0.04_Å": "-43m", "in_words": "One Co lies between the sites, with 4 Si at 2.41 Å and 6 Si at 2.73 Å. The largest moments, in μB, are 1.61 on Co.", "nearest_atoms_Å": ["Co 0.00 0.00 0.00", "Si -1.39 -1.39 1.39", "Si 1.39 1.39 1.39", "Si 1.39 -1.39 -1.39", "Si -1.39 1.39 -1.39", "Si 0.00 0.00 -2.73", "Si 0.00 -2.73 0.00", "Si 2.73 0.00 0.00", "Si -2.73 0.00 0.00", "Si 0.00 2.73 0.00", "Si 0.00 0.00 2.73"]}, "Bader_charges_and_volumes_in_r²SCAN": "Co +0.27 e and 12.5 Å³", "elastic_dipole_eV": {"r²SCAN": [1.7, 1.7, 1.7, 0.0, 0.0, 0.0], "HSE06": [2.7, 2.7, 2.7, 0.0, 0.0, 0.0], "PBEsol": [0.1, 0.1, 0.1, 0.0, 0.0, 0.0]}, "relaxation_volume_Å3": {"r²SCAN": 2.8, "HSE06": 4.5, "PBEsol": 0.2}, "relaxation_volume_with_the_Fermi_level_at_the_conduction_band_Å3": {"r²SCAN": 0.0, "HSE06": 1.6, "PBEsol": -2.8}}, "saddle": {"charge": 1, "net_spin_μB": 2, "structure_in_r²SCAN": {"point_group_within_0.04_Å": "1", "in_words": "One Co lies between the sites, with 6 Si at 2.29 to 2.53 Å. The largest moments, in μB, are 1.50 on Co.", "nearest_atoms_Å": ["Co 0.00 0.00 0.00", "Si 1.02 1.84 -0.91", "Si -0.41 0.35 -2.27", "Si -1.90 -1.08 -0.86", "Si 0.92 -1.04 1.90", "Si 2.34 0.39 0.45", "Si -0.47 -2.44 0.48"]}, "Bader_charges_and_volumes_in_r²SCAN": "Co +0.09 e and 13.3 Å³", "elastic_dipole_eV": {"r²SCAN": [4.4, 3.4, 5.0, 0.0, -0.9, 0.0], "HSE06": [5.4, 4.9, 5.5, -0.4, -0.5, 0.9], "PBEsol": [1.0, 1.0, 1.0, 2.4, -2.4, -2.4]}, "relaxation_volume_Å3": {"r²SCAN": 7.1, "HSE06": 8.7, "PBEsol": 1.7}, "relaxation_volume_with_the_Fermi_level_at_the_conduction_band_Å3": {"r²SCAN": 4.3, "HSE06": 5.8, "PBEsol": -1.3}}, "hop": {"largest_moves_between_its_ends": "Co by (0.7, -0.7, -0.7) Å", "barrier_eV": {"r²SCAN": 0.63, "HSE06": 0.7, "PBEsol": 0.37}, "migration_dipole_eV": {"r²SCAN": [2.7, 1.7, 3.3, 0.0, -0.9, 0.0], "HSE06": [2.7, 2.2, 2.8, -0.4, -0.5, 0.9], "PBEsol": [0.9, 0.9, 0.9, 2.4, -2.4, -2.4]}, "migration_volume_Å3": {"r²SCAN": 4.3, "HSE06": 4.2, "PBEsol": 1.5}, "slopes_of_the_barrier": {"meV_per_%_of_biaxial_strain": {"(0 0 1)": {"r²SCAN": -21, "HSE06": -28, "PBEsol": -10}, "(0 1 0)": {"r²SCAN": -47, "HSE06": -39, "PBEsol": -10}, "(1 0 0)": {"r²SCAN": -30, "HSE06": -30, "PBEsol": -10}}, "meV_per_%_of_strain_under_uniaxial_stress": {"[1 1 0]": {"r²SCAN": -10, "HSE06": -23, "PBEsol": 21}, "[1 -1 0]": {"r²SCAN": -10, "HSE06": -3, "PBEsol": -31}, "[1 0 -1]": {"r²SCAN": -31, "HSE06": -24, "PBEsol": -31}, "[0 1 1]": {"r²SCAN": -14, "HSE06": -10, "PBEsol": -31}, "[1 0 1]": {"r²SCAN": -13, "HSE06": -13, "PBEsol": 21}, "[0 1 -1]": {"r²SCAN": -14, "HSE06": -18, "PBEsol": 21}}}, "classical_rates_with_an_assumed_prefactor_of_1e13_per_s": {"at_400_°C": {"log10_of_hops_per_s": {"r²SCAN": 8.3, "HSE06": 7.8, "PBEsol": 10.3}, "factor_at_1_GPa_of_pressure": {"r²SCAN": 0.63, "HSE06": 0.64, "PBEsol": 0.85}, "range_of_the_methods_in_decades": 2.5}, "at_1000_°C": {"log10_of_hops_per_s": {"r²SCAN": 10.5, "HSE06": 10.2, "PBEsol": 11.6}, "factor_at_1_GPa_of_pressure": {"r²SCAN": 0.79, "HSE06": 0.79, "PBEsol": 0.92}, "range_of_the_methods_in_decades": 1.3}}}, "agreement_of_the_methods": "Each of the defect's volumes and slopes has 3 methods. Of the 14 that aren't close to zero, they differ on the sign of 5 (the volume of the lowest form at the conduction band, the volume of the saddle at the conduction band, the uniaxial slope for the barrier on [1 1 0] and the uniaxial slope for the barrier on [1 0 1], among others), and their range is a median 85% of the largest size.", "series_in_r²SCAN": {"hydrostatic_pressure": {"volume_change_%": [-1.5, 0.0, 1.5], "pressure_GPa": [1.5, 0.0, -1.4], "lowest_form": {"mean_distance_from_Co_to_its_4_nearest_Si_Å": [2.405, 2.414, 2.422]}, "saddle": {"mean_distance_from_Co_to_its_6_nearest_Si_Å": [2.367, 2.378, 2.389]}, "barrier_eV": [0.672, 0.633, 0.595]}, "biaxial_strain_on_(0 0 1)_unless_another_is_named": {"strain_%": [-2.0, -1.0, 0.0, 1.0, 2.0], "stress_GPa": [-3.91, -1.9, 0.0, 1.78, 3.46], "volume_change_per_unit_strain": 1.27, "lowest_form": {"mean_distance_from_Co_to_its_4_nearest_Si_Å": [2.4, 2.407, 2.414, 2.421, 2.429]}, "saddle": {"plane": ["(0 0 1)", "(0 0 1)", null, "(0 1 0)", "(0 1 0)"], "mean_distance_from_Co_to_its_6_nearest_Si_Å": [2.357, 2.368, 2.378, 2.385, 2.394]}, "barrier_eV": [0.661, 0.65, 0.633, 0.585, 0.538]}, "uniaxial_stress_along_[1 1 0]_unless_another_is_named": {"strain_%": [-1.0, 0.0, 1.0], "stress_GPa": [-1.76, 0.0, 1.69], "volume_change_per_unit_strain": 0.59, "lowest_form": {"mean_distance_from_Co_to_its_4_nearest_Si_Å": [2.41, 2.414, 2.417]}, "saddle": {"direction": ["[1 1 0]", null, "[1 0 -1]"], "mean_distance_from_Co_to_its_6_nearest_Si_Å": [2.37, 2.378, 2.379]}, "barrier_eV": [0.64, 0.633, 0.599]}}, "run_times": ["r²SCAN relaxation and search for lower states of the perfect supercell, in the DFT code (256 atoms): 229 s on 16 vCPUs (AMD EPYC).", "r²SCAN relaxation and search for lower states, in the DFT code (257 atoms): 276 s on 16 vCPUs (AMD EPYC).", "r²SCAN relaxations and searches for lower states under strain of the perfect supercell, in the DFT code, 5 runs (256 atoms): 250 to 488 s each on 16 vCPUs (AMD EPYC).", "r²SCAN relaxations and searches for lower states under strain, in the DFT code (257 atoms): 1,941 s on 16 vCPUs (AMD EPYC).", "r²SCAN saddle search and search for lower states, in the DFT code (257 atoms): 5,182 s on 16 vCPUs (AMD EPYC).", "r²SCAN saddle searches and searches for lower states under strain, in the DFT code (257 atoms): 5,543 s on 16 vCPUs (AMD EPYC).", "HSE06 relaxation and search for lower states of the perfect supercell, in the DFT code (256 atoms): 30 s on one H200.", "HSE06 relaxation and search for lower states, in the DFT code (257 atoms): 43 s on one H200.", "HSE06 saddle search and search for lower states, in the DFT code (257 atoms): 153 s on one H200.", "PBEsol relaxation and search for lower states of the perfect supercell, in the DFT code (256 atoms): 60 s on 16 vCPUs (AMD EPYC).", "PBEsol relaxation and search for lower states, in the DFT code (257 atoms): 149 s on 16 vCPUs (AMD EPYC).", "PBEsol saddle search and search for lower states, in the DFT code (257 atoms): 1,086 s on 16 vCPUs (AMD EPYC)."]}